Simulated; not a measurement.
{"material": "amorphous SiO₂/largely crystalline HfO₂ with an oxide layer of 50% Rb and 50% Zr", "family": "dipole layers between amorphous silica and largely crystalline hafnia", "design": {"dopant": "Rb", "codopant": "Zr", "share": 50}, "added_cations_1e14_per_cm2": {"Rb": 3.63, "Zr": 3.63}, "method": "Learned potentials made this structure. NEP89 quenched the two films, and PET-MAD relaxed them, and then, with every mass set to 25 u, melted the middle of the stack at 5000 K, held it at 3200 K for 4.5 ps, cooled it to 1400 K in 9 ps and then to 100 K, and relaxed it. r²SCAN in our DFT code at 500 eV (PAW, Γ point, dipole correction) then relaxed it for up to 12 steps, towards 0.12 eV/Å. Atoms tagged 0 stayed where the potentials put them, and those tagged 2 moved as one body. The undoped stacks' and crystalline oxides' values were calculated beforehand in our DFT code, with the same PAW files. A threshold shift is the vacuum step of a blank, which is the same stack with a layer of HfO₂, less this stack's.", "check_against_measurements": {"summary": "This method missed its check against measured shifts twice. At first, against the stack with no layer, only three of La, Al, Y, Mg and Sc had the right sign, where four were asked. The blank was brought in after that, and Ti, Ta, Sr and three lanthanides were tried, the last with Y standing in for them in the melt. Differences between layers were then 0.32 V off (root mean square), where 0.25 was allowed and predicting no change gives 0.44. Against the blank, ten of the 11 shifts were too negative, and two of the three measured as positive weren't reproduced. The most negative shift was about twice the largest reported for it, and for the four new elements with negative measured shifts, differences were no better than predicting none. So the check supports a large change's direction, and not its size. Most measured doses are unknown, and two values are inferred from abstracts. The other elements, and the gap, thickness and energy, are unchecked.", "properties": {"threshold shift": {"bar": "missed, with differences between layers 0.32 V off, where 0.25 was allowed and predicting no change gives 0.44, and two of three measured positive shifts not reproduced", "least_change_taken_as_resolved": "0.75 V"}}}, "limits": "There is no silicon channel, gate metal or fixed charge, and the layer was put at the interface by hand. The potentials have no explicit long-range electrostatics. PET-MAD's energies favour large dipoles more than r²SCAN's do, so it probably exaggerates differences between layers. The slab's free faces can set its gap. The melt's height is fixed by an assumed volume for each oxide, which the added thickness mostly repeats.", "zero_of_the_shifts": "The blank only adds HfO₂ to HfO₂, which should shift nothing, yet its vacuum step lies 0.26 ± 0.05 V from that of the stack with no layer, for an unknown cause. So the zero of these shifts is unsure by about that much, and those from the blank were mostly more negative than the measured ones.", "cells": 127, "threshold_shift_V": {"mean": -1.13, "standard_error": 0.084}, "added_thickness_angstrom": {"mean": 2.787, "standard_error": 0.027}, "slab_gap_r2SCAN_plus_HSE06_opening_eV": {"mean": 4.662, "standard_error": 0.061}, "energy_per_cation_from_crystalline_oxide_eV": {"mean": -0.944, "standard_error": 0.031}, "single_cells_shifts_V": [-0.14, 0.37, -1.8, 0.21, -1.43, -0.65, -0.65, -0.83, 0.27, -1.16, 0.14, -1.25, -1.78, -2.79, -0.59, 0.15, -3.46, -1.29, -0.1, -1.29, -1.91, -2.32, -1.7, -1.3, -1.32, 0.4, -0.87, -0.83, -0.39, -1.37, -1.08, -1.86, -1.51, -0.49, -1.32, -0.34, -1.74, -1.95, -0.74, -0.65, -2.02, 0.03, -1.09, -0.07, -1.46, -1.14, 0.69, 0.26, -1.3, -1.67, -2.02, -2.37, -2.04, 0.49, -2.42, -0.79, -1.4, 0.57, -1.88, -3.38, 0.52, -1.23, -1.62, -2.6, -1.26, -2.08, -0.18, -2.66, -2.48, -1.29, -0.02, -0.13, 1.06, 0.06, -0.14, -2.88, -0.88, -2.59, -2.52, -1.44, -2.3, -1.23, -1.97, -0.49, -0.7, -2.78, -1.31, -0.51, -1.62, -1.4, -1.74, -0.86, -0.27, -0.69, -1.15, -0.2, -2.29, -1.11, -2.75, -0.95, -2.08, -0.78, -0.6, -0.56, -0.1, -0.74, -0.83, -1.04, -1.09, -0.07, -0.47, 0.12, -1.18, 0.11, -0.93, -2.69, -0.93, -0.75, -1.75, -1.57, -0.65, -0.31, -2.23, -2.41, -2.91, -1.6, -0.4], "report": "Means over 127 cells, each ± its standard error. Learned potentials melted, quenched and relaxed them, and r²SCAN relaxed their middles further.\nLeft out: 1 because an atom of the melt reached an outer face.\nThreshold shift from the blank: −1.13 ± 0.08 V. Single cells scatter by 0.95 V, with quartiles of −1.77, −1.14 and −0.48 V.\nThat is a dipole of −0.41 ± 0.03 D for each added cation, counted positive where the hafnia's side is positive.\nFrom the stack with no layer, the shift would be −0.87 ± 0.09 V. The check against measurements didn't settle which zero is better.\nFormal ionic charges on the same atoms, with no electronic screening, would give −1.94 ± 0.32 V from the blank.\nIn 4 of the cells, HSE06 at fixed atoms moves the shift by +0.01 ± 0.03 V. That isn't included.\nNo measured shift was compared for Rb.\nNo measured shift was compared for Zr.\nRb: effective coordination number 6.1, with Rb–O bonds of 2.96 Å. Of its oxygens, 61% also bind Si and 40% Hf. Its depths have a standard deviation of 1.9 Å.\nZr: effective coordination number 5.0, with Zr–O bonds of 2.06 Å. Of its oxygens, 32% also bind Si and 61% Hf. Its depths have a standard deviation of 1.7 Å.\nAgainst the stack with no layer, Si–O–Si bridges change by +0.2 ± 0.2 a cell, and oxygens on just one Si by −0.2 ± 0.3. Against the blank, whose HfO₂ itself opens about two bridges, they change by +2.2 ± 0.2 and −4.2 ± 0.3.\nThickness added to the stack with no layer: +2.79 ± 0.03 Å. The melt was held 2.75 Å taller, by an assumed 38.0 Å³ for each added cation with its oxygen, so this thickness mostly repeats an input.\nGap of the whole slab: 4.66 ± 0.06 eV, against 5.09 in the blank. It is r²SCAN's mean of 3.63 eV, plus the 1.03 eV that HSE06 adds in 4 of the cells.\nIn r²SCAN the highest filled state lies 94% on O, with 27% in the two unmelted outer layers. In r²SCAN the lowest empty state lies 52% on O, 23% on Hf, 12% on Si, 10% on Zr, with 51% in the two unmelted outer layers. A state's shares are as our DFT code divides it among the atoms, and another division would give other shares.\nEnergy to take in a cation from Rb₂O (space group 225, relaxed in r²SCAN in VASP) and ZrO₂ (space group 14, relaxed in r²SCAN in VASP): −0.94 ± 0.03 eV. It includes what the fast quench leaves in the glass.\nr²SCAN's root mean square force on the melted atoms was 0.28 eV/Å before it relaxed them. The largest force left in a cell has a median of 0.10 eV/Å, and is at most 1.57.", "run_times": ["melt and quench of 2 cells with the learned potential PET-MAD, 64 runs (162 atoms): 2,123 to 4,220 s each on 4 vCPUs (AMD EPYC, Intel Xeon).", "r²SCAN relaxation in our DFT code, 127 runs (162 atoms): 100 to 1,238 s each on 16 vCPUs (AMD EPYC, Intel Xeon).", "HSE06 single point in our DFT code, 4 runs (162 atoms): 411 to 592 s each on 16 vCPUs (AMD EPYC)."]}